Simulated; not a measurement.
{"formula": "Pt3Zn", "space_group": "Pm-3m", "property": "vacancy", "of": {"defect": "Pt vacancy", "charge": 0}, "method": {"name": "r²SCAN supercell, relaxed in a fixed cell", "program": "dft", "known_error": "In 25 pure metals the vacancy's energy was 0.3 eV from the measured one on average and up to 1.1 eV off; no alloy or metallic compound was checked, and of magnetic compounds only two oxides, whose O vacancies were 0.3 and 0.9 eV too high."}, "notes": ["It is in a supercell of 48 atoms that repeats every 9.5 Å.", "In the compound the chemical potential of Pt is at most its element's, and wherever it is lower, the vacancy costs less by as much.", "The values leave out spin–orbit coupling."], "caution": "Some of these results are doubtful; see the notes after them.", "values": {"formation_energy_with_its_atom_put_in_its_element_eV": 1.38, "the_same_with_no_atom_moved_eV": 1.58, "element_as": "fcc Pt (space group Fm-3m)", "change_of_net_moment_muB": 0.0}, "structure": {"cell": {"a": 3.895}, "sites": [["Pt", "3c", 0, 0.5, 0.5], ["Zn", "1a", 0, 0, 0]], "relaxed_in": "r²SCAN", "starting_structure": "a measured one from the Crystallography Open Database"}, "ground_state": {"method": "r²SCAN", "program": "dft", "energy_above_hull_meV_per_atom": 0, "magnetic_order": "none"}, "notes_on_the_results": {"notes": ["The energy with no atom moved is rough, since it adds the gain by relaxing as found on the relaxation's coarser k-points.", "Relaxing moves the nearest atoms: 8 Pt by 0.05 Å inwards; 4 Zn by 0.08 Å inwards.", "The final run's finer k-points raised the vacancy's energy by 0.08 eV, which is included. A learned potential (PET-OMat) gave DFT its first guess, and found no other low minimum by pushing the atoms around this vacancy."]}, "run_times": {"this_property": ["The learned potential PET-OMat, relaxations of a supercell with a vacancy (47 atoms, 1 defect position): 32 s on 16 vCPUs (AMD EPYC).", "r²SCAN relaxation in a fixed cell, 2 runs (3×3×3 k-mesh, 4 steps): 38 s (48 atoms) and 46 s (47 atoms) on 16 vCPUs (AMD EPYC).", "r²SCAN single point, 3 runs (47 atoms): from 56 s (3×3×3 k-mesh, spin-polarised) to 3.1 min (6×6×6 k-mesh) on 16 vCPUs (AMD EPYC), summing to 5.1 min.", "r²SCAN single point, 3 runs: from 4 s (4 atoms, 324 k-points) to 72 s (47 atoms, 3×3×3 k-mesh) on 4 vCPUs (Intel Xeon 6975P-C), summing to 98 s.", "Together these used 2.0 vCPU-hours.", "Its runs, timed or not, include those on the perfect crystal, but not any shared ones behind its element's energy."]}}